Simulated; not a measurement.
{"formula": "Zn3(AsO4)2·4H2O", "space_group": "P-1", "property": "lattice thermal conductivity", "of": {"temperature_K": 600}, "method": {"name": "the phonons' Boltzmann equation with three-phonon, four-phonon and isotope scattering, and wave-like tunnelling between branches, on forces from r²SCAN", "program": "The DFT code, phono3py 4.13 and FourPhonon 1.3, with our own scripts for the force constants", "known_error": "In our tests near 300 K, some in PBEsol, crystals that were too anharmonic for this method or had imaginary modes came out at 0.3 to 4 times the measured value."}, "notes": ["The crystal is taken as perfectly ordered, and any mixing of its elements on one kind of site, as in a solid solution, would usually lower the conductivity, and greatly if their masses differ widely.", "An element's sites are numbered in the order in which the structure lists them.", "Wavevectors q are in the reciprocal axes of the conventional cell.", "The remaining notes are on the crystal's structure and ground state.", "The gap in r²SCAN is typically 20 to 30% too narrow, by our tests."], "caution": "Some of these results are doubtful; see the notes after them.", "structure": {"cell": {"a": 5.412, "b": 5.945, "c": 7.604, "alpha": 92.82, "beta": 94.98, "gamma": 90.96}, "sites": [["Zn", "1a", 0, 0, 0], ["Zn", "2i", 0.3133, 0.2407, 0.3979], ["H", "2i", 0.2462, 0.3949, 0.0312], ["H", "2i", 0.2481, 0.7692, 0.7734], ["H", "2i", 0.264, 0.3005, 0.8342], ["H", "2i", 0.3972, 0.7716, 0.9605], ["As", "2i", 0.164, 0.7391, 0.3696], ["O", "2i", 0.1395, 0.3052, 0.6065], ["O", "2i", 0.1894, 0.9732, 0.2486], ["O", "2i", 0.2291, 0.7617, 0.901], ["O", "2i", 0.2778, 0.5147, 0.2622], ["O", "2i", 0.2747, 0.2587, 0.9583], ["O", "2i", 0.33, 0.8031, 0.5645]], "relaxed_in": "r²SCAN", "starting_structure": "a calculated one from the Materials Project"}, "values": {"conductivity_W_per_m_K": null}, "ground_state": {"method": "r²SCAN", "program": "dft", "energy_above_hull_meV_per_atom": 0, "magnetic_order": "none"}, "notes_on_the_results": {"notes": ["The conductivity isn't settled, since the calculation gives its phonons a mean width of 19.0% of their frequencies, counting none as over 100%, which is too wide for the method, whose limit is 8%. That width may be the method's error, since the crystal has stiff bonds, with phonons up to 3537 cm⁻¹, and where such bonds swing, as in a molecular ion, this method can overstate four-phonon scattering. Without four-phonon scattering, whose calculated rates are unsure once they are so high, the mean width would be 5.7%. The fitted force constants give no imaginary phonon.", "The solution itself came to 2.16 W/(m K), as a mean over directions. That and the figures below may be far off, and count as no values. In our tests, crystals that were too anharmonic mostly came out at 0.4 to 0.9 times their measured conductivities, but CuI at 4 times. The force constants were fitted to the forces in 142 randomly displaced supercells, with Born charges found by perturbation theory with r²SCAN.", "By direction, the solution came to 1.76 W/(m K) along a, 2.13 along b and 2.55 along c, and its principal values are 1.65, 2.17 and 2.65. The lowest lies 23° from a.", "The heat capacity is 3.28 MJ/(m³ K). In displacements as large as classical thermal motion's, the cubic forces are 26% of the harmonic ones. The strongest bonds set that figure, which says little of a loosely held atom. Over all the modes, most of which carry little heat, the phonons' widths are on average 19.0% of their frequencies, and would be 5.7% without four-phonon scattering. Four-phonon collisions make 28% of the scattering of those that carry the heat.", "Half of the heat is carried by phonons below 49 cm⁻¹, and nine tenths below 114, in a spectrum that reaches 3537 and whose widest gap runs from 1691 to 3285. Half is carried by free paths of over 12 nm, in modes that hold 0.49% of the heat capacity. Half is carried by phonons that are faster than 2.4 km/s, and half by those that live longer than 4.2 ps. These medians follow whichever modes still carry the heat, so more scattering can raise them.", "By frequency, in steps of 20 cm⁻¹ from zero, the shares of the heat are 10, 23, 36, 13, 5, 3, 2, 2 and 1%, with 4% above 180. By branch, counted from the lowest at each wavevector, the first 6 carry 30, 30, 23, 3, 1 and 1%, and the other 69 together 11%.", "These are the 8 modes with the largest shares of the heat on this mesh of 245 wavevectors, each with its number of equivalent wavevectors, its frequency, speed and lifetime, and their joint share: branch 1 at q = (0, 1/7, 0), ×2, 18 cm⁻¹, 2.3 km/s, 30 ps, 3.5%; branch 1 at q = (1/7, 0, 0), ×2, 18 cm⁻¹, 2.1 km/s, 30 ps, 3.3%; branch 3 at q = (1/7, 0, 0), ×2, 40 cm⁻¹, 4.6 km/s, 6.1 ps, 3.3%; branch 3 at q = (0, 0, 1/5), ×2, 49 cm⁻¹, 5.2 km/s, 4.2 ps, 2.9%; branch 2 at q = (1/7, 0, 0), ×2, 21 cm⁻¹, 2.5 km/s, 18 ps, 2.8%; branch 3 at q = (0, 1/7, 0), ×2, 43 cm⁻¹, 5.0 km/s, 5.0 ps, 2.7%; branch 2 at q = (0, 0, 1/5), ×2, 23 cm⁻¹, 2.6 km/s, 16 ps, 2.7%; branch 2 at q = (0, 1/7, 0), ×2, 20 cm⁻¹, 2.5 km/s, 17 ps, 2.3%. The modes nearest Γ also stand for the longer waves that the mesh misses, so their shares, and those of the lowest frequencies, depend on the mesh. The four-phonon rates are sampled at random, so the lifetime and share of a mode that is scattered mostly that way can be far off.", "It would be 22% higher without four-phonon scattering, the same with one isotope of each element, and the same by relaxation times, which treat every collision as resisting the flow. Tunnelling between modes gives 51% of it, or 1.1 W/(m K), which is left out of the shares of the heat above. Our own correction for the longest sound waves, which phono3py's mesh samples poorly, gives 9% of the conductivity. In grains of 100 nm, whose walls scatter every phonon, it is 1.99 W/(m K), or 92% as much. That includes 1.1 W/(m K) of tunnelling, which was calculated again with the walls' scattering added to the modes' widths. Of the heat in those grains, tunnelling aside, half is carried below 51 cm⁻¹ and nine tenths below 128, and the lowest three branches carry 80%. With tunnelling, the conductivity within such a grain is 1.58 W/(m K) along a, 1.95 along b and 2.41 along c. Tunnelling isn't calculated again for the mean values without four-phonon scattering and with one isotope of each element, but is held at 1.1 W/(m K).", "By the fitted force constants, the lowest optical mode at Γ is 74 cm⁻¹, moving the atoms mostly along b, with 56% of its kinetic energy on Zn (56% on Zn2), 23% on As and 20% on O; and the lowest mode of the waves that double the cell, at q = (0, 0, 1/2), is 37 cm⁻¹, moving the atoms mostly along b, with 38% of its kinetic energy on Zn (38% on Zn2), 33% on As and 29% on O. Under 40 cm⁻¹ the fit can be off by tens of cm⁻¹, and can hide a weak instability. A mode can be low because its atoms are heavy, so these shares needn't show which atom is held most loosely.", "At 600 K its phonons are strongly damped. Heat then also shifts their frequencies, which is left out, and can change the value by a third or more. The widths and the four-phonon share may be too high, and the conductivity too low, since the crystal has stiff bonds, with phonons up to 3537 cm⁻¹, and where such bonds swing, as in a molecular ion, this method can overstate four-phonon scattering. Hydrogen's zero-point motion is large, and its effect on the force constants is left out. In our test, r²SCAN gave LiH 1.5 times its measured conductivity, and NaH 3 times a pressed pellet's.", "A separate calculation of its harmonic spectrum, by frozen waves, found no imaginary mode at its own wavevectors."]}, "run_times": {"this_property": ["Drawing of randomly displaced supercells: 5 s on 4 vCPUs (AMD EPYC).", "r²SCAN single point, 130 runs: from 5 s (75 atoms, 6 k-points) to 19 s (125 atoms, 2×2×2 k-mesh) on 16 vCPUs, summing to 24 min.", "r²SCAN single point, 16 runs: from 11 s to 25 s (both of those: 75 atoms, 4 k-points) on 4 vCPUs (AMD EPYC), summing to 4.5 min.", "r²SCAN DFPT permittivity and Born charges with their ground state (25 atoms, 40 k-points, further k-points of its own for the field's response): 19 s on 16 vCPUs (AMD EPYC).", "phono3py and FourPhonon, phonon Boltzmann transport with three-phonon scattering and randomly sampled four-phonon processes, after a fit of force constants to given forces (25 atoms, 245 three-phonon q-points): 28 min on 16 vCPUs (AMD EPYC).", "Together these used 14 vCPU-hours."]}}